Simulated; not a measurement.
{"formula": "CaPd6Sn4", "space_group": "P-6m2", "property": "Bader charges", "method": {"name": "r²SCAN, with Bader's analysis of the density", "program": "our DFT code", "known_error": "In our tests on over 100 crystals, our DFT code's and VASP's mean charges of an element differed by 0.01 e in the median, and by about 0.3 e at most, in perchlorates, where our DFT code's match a calculation with all the electrons."}, "notes": ["Sites are numbered by element in the order of the structure's list, and are given only where an element's atoms differ by 0.05 e or more.", "A Bader charge is not an oxidation state: in a salt it's usually smaller, and in an alloy it also counts how the atoms share the space.", "Our own script averages the atoms' charges, and gives any maximum of the density on a bond between two like atoms of a non-metal or metalloid to those atoms.", "Electrons between the atoms, as in an electride, count as an atom's unless the density has a maximum there.", "The values leave out spin–orbit coupling."], "structure": {"cell": {"a": 7.689, "c": 4.132}, "sites": [["Ca", "1a", 0, 0, 0], ["Pd", "3j", 0.5366, 0.4634, 0], ["Pd", "3k", 0.2029, 0.7971, 0.5], ["Sn", "1c", "1/3", "2/3", 0], ["Sn", "3k", 0.8095, 0.1905, 0.5]], "relaxed_in": "r²SCAN", "starting_structure": "a calculated one from the Alexandria database"}, "values": {"mean_charges_e": {"Ca": 1.42, "Pd": -0.53, "Sn": 0.44}, "charges_of_unlike_sites_e": {"Pd1": -0.47, "Pd2": -0.6, "Sn1": 0.71, "Sn2": 0.35}, "mean_basin_volumes_Å3": {"Ca": 14.5, "Pd": 19.8, "Sn": 19.6}}, "ground_state": {"method": "r²SCAN", "program": "our DFT code", "energy_above_hull_meV_per_atom": 6, "magnetic_order": "none"}, "run_times": {"this_property": ["Our DFT code, r²SCAN single point with Bader charges (11 atoms, 588 k-points): 58 s on 4 vCPUs (AMD EPYC)."]}}